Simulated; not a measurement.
{"formula": "YCr(PO4)2", "space_group": "P-3m1", "property": "relaxed structure and formation energy", "method": {"name": "r²SCAN+U (U = 1 eV on Cr)", "program": "dft", "known_error": "On oxides and halides with a U in our tests, it missed measured formation enthalpies by 0.03 eV per atom and volumes by 1% on average. Its competing phases and elements may have used any of our builds. Put on one zero, their energies agreed within 0.13 meV per atom in nine of ten, but about one magnetic run in fifty ended in another state."}, "notes": ["A learned potential took the relaxation's first steps, and DFT finished it. No distortion of lower symmetry was looked for, except any that an order of spins or orbitals brings, so the crystal may be unstable against one.", "The hull is built from a list of measured and predicted phases of these elements, in the same method. Most of those were relaxed by a learned potential and then loosely by DFT, which in a few left the potential's cell as it was.", "The energies of the metals with a U, and of O₂, F₂ and Cl₂, each have a shift that is fitted to measured formation enthalpies.", "A label such as O1 counts that element's sites, in the structure's order.", "Our list of phases has no other structure of this formula, so none was compared.", "Its gap is called direct or indirect in the zone of the magnetic cell, which is twice as large as the crystal's primitive cell and folds its bands.", "In our tests on oxides, the gap in r²SCAN with a U missed measured ones by 0.5 eV on average, and was about as often too wide as too narrow.", "r²SCAN+U can choose the wrong magnetic order, or give one to a crystal that really has none."], "structure": {"cell": {"a": 5.059, "c": 6.425}, "sites": [["Y", "1a", 0, 0, 0], ["Cr", "1b", 0, 0, 0.5], ["P", "2d", "1/3", "2/3", 0.2234], ["O", "2d", "1/3", "2/3", 0.9874], ["O", "6i", 0.1669, 0.8331, 0.2977]], "relaxed_in": "r²SCAN+U (U = 1 eV on Cr)", "before_relaxation": {"source": "a calculated one from the Alexandria database", "space_group": "P-3m1", "cell": {"a": 5.111, "c": 6.536}, "sites": [["Y", "1a", 0, 0, 0], ["Cr", "1b", 0, 0, 0.5], ["P", "2d", "1/3", "2/3", 0.2225], ["O", "2d", "1/3", "2/3", 0.9889], ["O", "6i", 0.167, 0.833, 0.296]]}}, "values": {"formation_energy_eV_per_atom": -2.834, "energy_above_hull_meV_per_atom": 101, "band_gap_eV": 3.58, "gap_is_direct": false, "least_direct_gap_eV": 3.59, "density_g_per_cm3": 3.86, "volume_Å3_per_atom": 11.87, "magnetic_order": "antiferromagnetic", "kind_of_order_is_decided_in_this_method": true, "net_moment_μB_per_formula_unit": 0.0, "dimensions_of_bonding": 3, "is_polar": false, "nearest_neighbours_Å": {"P–O": 1.52, "Cr–O": 1.96, "Y–O": 2.41}, "neighbours": {"Y": "12 O (6 at 2.41 and 6 at 2.92 Å)", "Cr": "6 O at 1.96 Å [CrO₆ octahedron, angles 81 to 99°]", "P": "4 O (1 at 1.52 and 3 at 1.53 Å)", "O1": "1 P at 1.52 Å and 3 Y at 2.92 Å", "O2": "1 P at 1.53 Å, 1 Cr at 1.96 Å (P–O–Cr 156°) and 1 Y at 2.41 Å"}, "shortest_distances_of_other_pairs_Å": {"Y–Cr": 3.21, "Y–P": 3.25}, "lowest_mixture_of_other_formulas": [{"formula": "CrPO4", "space_group": "Imma", "share_of_atoms": 0.5, "formation_energy_eV_per_atom": -2.47, "structure_is_from": "the Materials Project"}, {"formula": "YPO4", "space_group": "I4_1/amd", "share_of_atoms": 0.5, "formation_energy_eV_per_atom": -3.399, "structure_is_from": "the Materials Project"}], "energy_above_that_mixture_meV_per_atom": 101}, "notes_on_the_results": {"notes": ["Through its 12 O, Y shares faces with 2 Cr, and edges with 6 Y and 6 P. Through its 6 O, Cr shares faces with 2 Y, and corners with 6 P. Through its 4 O, P shares edges with 3 Y, and corners with 3 Cr.", "The formation energy is relative to hcp Y (ferromagnetic in r²SCAN, unlike the real metal; the moments lower that metal by about 40 meV per Y atom), Cr's fitted energy, black P (measured enthalpies usually start from red P or else from white P, which lies higher) and O₂'s fitted energy.", "Occupations of the d shells' natural orbitals, out of 1 for each spin, with U = 1 eV on Cr: Cr, majority 0.98, 0.97 × 2, 0.27 × 2 and minority 0.22 × 2, 0.09, 0.08 × 2."]}, "run_times": {"relaxation_and_ground_state": ["The learned potential PET-OMat, first guess at the structure, which DFT may not use (12 atoms): 13 s on 4 vCPUs (Intel Xeon).", "r²SCAN+U single point, 5 runs (spin-polarised): from 8 s (12 atoms, 100 k-points, light settings) to 18 s (12 atoms, 288 k-points) on 4 vCPUs (AMD EPYC), summing to 59 s.", "r²SCAN+U single point, 3 runs (24 atoms, spin-polarised): from 10 s (72 k-points, light settings) to 17 s (144 k-points) on 16 vCPUs (AMD EPYC), summing to 37 s.", "r²SCAN+U relaxation (12 atoms, 100 k-points, spin-polarised, 7 steps): 8 s on 16 vCPUs (AMD EPYC).", "r²SCAN+U single point (12 atoms, 100 k-points, light settings): 7 s on 4 vCPUs (AMD EPYC).", "r²SCAN+U single point with band energies, 3 runs (24 atoms, 144 k-points, spin-polarised): from 22 s (bands at 17 k-points) to 30 s (bands at 81 k-points) on 16 vCPUs (AMD EPYC), summing to 79 s.", "Together these used 38 vCPU-minutes."]}}